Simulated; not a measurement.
{"property": "XPS core-level shifts at a defect", "host": "α-quartz SiO₂", "formula": "SiO2", "space_group": "P3_221", "defect": "As on a site of O", "symbol": "As_O(+1)", "charge": 1, "series": ["Core-level shifts of As in α-quartz SiO₂", "Core-level shifts of the host's atoms around a guest on a site of O in α-quartz SiO₂"], "method": "Every value is calculated by DFT, and not measured, in the plane-wave PAW program VASP 6.6.1. The cell has 144 sites, on a lattice from r²SCAN in our DFT code, with one mean-value k-point, a cutoff of 410 eV and the PAW files As_GW, O and Si_GW. The start is the lowest state of this charge in an earlier search of many sites, shapes and spins, in r²SCAN and HSE06, and in further HSE06 relaxations that bettered it. Its relaxation is in the meta-GGA r²SCAN, as a closed shell. That state's bonds, charges and core levels are used to choose at most three atoms, within 5.5 Å of the defect. On that structure, r²SCAN, the screened hybrid HSE06 and the GGA PBEsol give each one's binding energy as the difference of two total energies (ΔSCF), without and with a whole core hole. Its electron leaves the cell, the valence electrons relax, and the atoms and the other core electrons are held. The hole has no spin, and there is no spin–orbit coupling. Such an energy holds a constant of the PAW file, so only its shift is given, from a reference in the same supercell. Our own code aligns each cell with the perfect one by its far atoms' core levels, and takes out the potential of a charged defect's images, as Kumagai and Oba's point charges (Phys. Rev. B 89, 195205) in the crystal's calculated static permittivity. Bader charges are from critic2, with the smooth valence density summed in the whole density's basins, so they can differ from all-electron ones. The warm-ups start from neutral atoms' density, which in a charged cell draws a harmless warning from VASP's mixer (BRMIX).", "definitions": "A positive shift is to a higher binding energy. It's that between two peaks of one sample, with one Fermi level, in the limit of few defects. A defect that moves the Fermi level also moves all the peaks together, which isn't counted. A charged defect's own potential is counted, with no screening by free carriers or by a nearby defect of the other sign. The initial-state part is from the Kohn–Sham core level in the ground state, and the screening part is the rest, which is negative where the electrons screen the hole better than at the reference. The final state is the one that an SCF with a closed shell reached, and there are no satellites, widths or intensities. Few atoms lie beside a dilute defect, so a shift doesn't show that its peak could be seen. A small v is a vacancy.", "lab_check": "This method missed its lab check, whose mark was a mean miss of 25%. On 36 shifts of a host's atom with one or two known bonds changed, r²SCAN's mean miss was 0.63 eV, or 56% of the measured shifts' mean size (59% in HSE06 and 52% in PBEsol). Of the 34 that were measured at 0.3 eV or more, it gave 33 the right sign and 1 almost no shift, but it gave the smaller shift of Si–H in silicon the wrong sign. All are lines of O, C, Si, Ge or As, so no metal's line was checked, and none was measured at a lone defect in a bulk crystal. They are of the same bond at a surface, at an interface or in a film, where its strain, screening and charge differ. Our shift was too large in 13 of the 14 where our defect was charged (mostly O–H), and too small in 15 of the 22 where it was neutral. On 6 shifts between two forms of a guest, mostly in heavily doped or implanted samples, r²SCAN's mean miss was 2.55 eV (89%), with every sign right. Most of that miss is from two shifts in SiO₂ between forms of opposite charge, which it made about 2.5 times too large.", "known_error": "In our tests in r²SCAN, a cell about twice as large moved 35 shifts at 16 charged defects by a mean 0.02 eV (1.5% of their mean size) and at most 0.08, and 12 shifts at 6 neutral ones by a mean 0.04 eV (6%) and at most 0.15, at a deep defect in silicon. A cutoff of 600 eV with harder PAW files for the light elements moved 20 shifts by a mean 0.01 eV (0.7%). Like atoms' core levels in the perfect cells differ by up to 0.04 eV, and mostly by under 0.01, so a shift of under 0.1 eV means little. Searching 47 defects again, with three times the random moves, found a state that was over 0.1 eV lower at 5 of their 154 stable charges (3%), all in oxides.", "notes": ["This PAW file for As freezes the shallow 3d shell that holds the hole, which can put its shifts off, above all beside O or F. ", "In our tests on a few gas molecules, the frozen core of this PAW file for Si made Si 2p shifts about 10% larger than all-electron ΔSCF's in PySCF with bonds to F or Cl, and about 20% with bonds to O."], "lines": [{"line": "As 3d", "atom": "As1", "which": "the defect's own As", "neighbours_in_r²SCAN": "1 O at 2.21 Å and 2 Si at 2.31 to 2.36 Å", "Bader_charge_in_r²SCAN_e": -0.4, "against": "the line of As_Si(+1) in the same crystal", "note": "With the hole the lowest empty level lies only 0.11 eV in r²SCAN and 0.11 eV in PBEsol above the highest filled one, at this k-point. So some charge may have fallen towards that hole, or another final state may lie close by, and this shift is less sure.", "shift_eV": {"r²SCAN": -3.67, "HSE06": -3.4, "PBEsol": -3.34}, "agreement_between_methods": "The three methods agree on the sign. They span 0.33 eV, or 10% of their mean size.", "parts_in_r²SCAN_eV": {"initial_state": -3.46, "screening": -0.21}, "alignment_and_images_included_in_r²SCAN_eV": 0.07, "reference_sites_in_r²SCAN": [{"neighbours": "4 O at 1.68 Å", "Bader_charge_e": 2.83}]}, {"line": "Si 2p", "atom": "Si4", "which": "the Si whose bonds the defect changes most, or one of several such, which is on or near a site of its own, 2.4 Å from the nearest part of the defect", "Bader_charge_in_r²SCAN_e": 2.93, "against": "the line of Si in the perfect crystal", "shift_eV": {"r²SCAN": 0.24, "HSE06": 0.31, "PBEsol": 0.26}, "agreement_between_methods": "The three methods agree on the sign. They span 0.07 eV, or 26% of their mean size.", "parts_in_r²SCAN_eV": {"initial_state": 0.9, "screening": -0.66}, "alignment_and_images_included_in_r²SCAN_eV": 0.79, "reference_sites_in_r²SCAN": [{"neighbours": "4 O at 1.61 to 1.62 Å", "Bader_charge_e": 3.23}]}, {"line": "O 1s", "atom": "O2", "which": "of the O at and around the defect, the one with the largest initial-state shift, which is on or near a site of its own, 2.2 Å from the nearest part of the defect", "neighbours_in_r²SCAN": "2 Si at 1.70 to 1.72 Å and 1 As at 2.21 Å", "Bader_charge_in_r²SCAN_e": -1.52, "against": "the line of O in the perfect crystal", "agreement_between_methods": "The three methods agree on the sign. They span 0.06 eV, or 4% of their mean size.", "parts_in_r²SCAN_eV": {"initial_state": 2.61, "screening": -0.99}, "alignment_and_images_included_in_r²SCAN_eV": 0.79, "reference_sites_in_r²SCAN": [{"neighbours": "2 Si at 1.61 to 1.62 Å", "Bader_charge_e": -1.62}]}], "structure_in_r²SCAN": {"shape": "One As lies 0.99 Å from a 2-fold site of O, with 1 O at 2.21 Å and 2 Si at 2.31 to 2.36 Å.", "largest_force_eV_per_Å": 0.03, "triplet_above_the_closed_shell_at_this_structure_and_k_point_eV": 1.3, "nearest_and_most_shifted_atoms": {"columns": "atom, x, y and z (Å from the defect's middle), Bader charge (e), and initial-state shift (eV; As 3d, O 1s and Si 2p) from its own site in the perfect crystal, or for one of the defect's own atoms from its reference", "rows": ["As1 0.000 0.000 0.000 -0.40 -3.46", "O2 -1.635 1.382 -0.559 -1.52 +2.61", "Si3 1.929 1.216 0.361 +2.99 +0.90", "Si4 0.738 -1.522 -1.642 +2.93 +0.90", "O6 0.321 -2.826 -0.785 -1.60 +1.16", "O10 2.701 0.280 1.416 -1.60 +1.24", "Si11 -1.743 -1.274 2.218 +3.23 +0.85", "Si12 -2.971 0.852 0.379 +3.22 +1.34", "Si17 -1.461 2.894 -1.314 +3.23 +1.39"]}, "references": {"As_Si(+1)": "One As lies on a 4-fold site of Si, with 4 O at 1.68 Å."}, "primitive_cell_Å": ["4.9192 0.0000 0.0000", "-2.4596 4.2602 0.0000", "0.0000 0.0000 5.4160"], "supercell_matrix": [[-2, 1, 0], [-2, -3, 0], [2, 1, 2]], "nearest_image_Å": 13}, "run_times": ["r²SCAN relaxation in VASP, with core levels and a triplet's single point (144 atoms): 766 s on 16 vCPUs (AMD EPYC).", "r²SCAN relaxation of the perfect cell in VASP, with core levels and Bader charges (144 atoms): 271 s on 16 vCPUs (Intel Xeon).", "r²SCAN relaxation in VASP, with core levels, a triplet's single point and Bader charges (144 atoms): 1,133 s on 16 vCPUs (AMD EPYC).", "r²SCAN single point in VASP, and its Bader charges in critic2, 3 runs (144 atoms): 191 to 231 s each on 16 vCPUs (AMD EPYC, Intel Xeon).", "r²SCAN single points without a core hole and with each, in VASP, from a semilocal warm-up, 4 runs (144 atoms): 248 to 643 s each on 16 vCPUs (AMD EPYC, Intel Xeon).", "HSE06 single point without a core hole, in VASP, from a semilocal warm-up, 3 runs (144 atoms): 457 to 608 s each on 16 vCPUs (AMD EPYC).", "HSE06 single point with a core hole, in VASP, from a semilocal warm-up, 6 runs (144 atoms): 501 to 1,044 s each on 16 vCPUs (AMD EPYC, Intel Xeon).", "PBEsol single points without a core hole and with each, in VASP, from a semilocal warm-up, 4 runs (144 atoms): 152 to 281 s each on 16 vCPUs (AMD EPYC).", "PBEsol single point without a core hole, in VASP, from a semilocal warm-up (144 atoms): 74 s on 16 vCPUs (Intel Xeon)."]}